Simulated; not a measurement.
{"formula": "Pr2Tl", "space_group": "Pmmn", "property": "magnetic ground state among collinear orders", "method": {"name": "r²SCAN", "program": "our DFT code", "known_error": "On metals with no moment on V to Ni or in an f shell in our tests, it told rightly whether a magnet has a net moment or is an antiferromagnet in 4 of 7, gave moments to 7 of 18 that have no magnetic order, and made weak magnets' moments several times too large. Its competing phases and elements may have used one too. Put on one zero, their energies agreed within 0.13 meV per atom in nine of ten, but about one magnetic run in fifty ended in another state."}, "notes": ["The moments are spins alone, and a site's is that within a sphere whose radius is about 0.4 of its atom's shortest bond.", "A label such as Pr3 counts that element's sites, in the structure's order.", "The values with spin–orbit coupling rest on a further run, with no atom moved and the spins started along c. All the others leave it out. That run, and the one without it on the same k-points, are VASP's in r²SCAN, since our DFT code can't add it with our PAW files that hold 4f electrons in the core. VASP's hold them there too.", "The polarisation is averaged over about 0.1 eV.", "Pr is calculated as trivalent, with its 4f electrons held in the core, so their moment and levels are left out. Its PAW file is pslibrary's, regenerated with an added f projector that was set by agreement with VASP.", "The ground state's values with spin–orbit coupling are our DFT code's without it, plus the changes that VASP finds in r²SCAN, since our DFT code can't add it with our PAW files that hold 4f electrons in the core.", "r²SCAN can give a metal moments that are too large, or that the real one lacks, and can choose the wrong order."], "caution": "Some of these results are doubtful; see the notes after them.", "values": {"magnetic_order_without_4f_moments": "ferromagnetic", "kind_of_order_is_decided_in_this_method": true, "net_moment_without_4f_moments_μB_per_formula_unit": 0.97, "magnetisation_without_4f_moments_T": 0.12, "site_moments_without_4f_moments_μB": {"Pr3": 0.33, "Pr1": 0.16, "Pr2": 0.16, "Tl1": -0.06}, "spin_polarisation_at_fermi_level_percent_without_4f_moments": 28, "with_spin_orbit": {"sizes_of_spin_moments_without_4f_moments_μB": {"Pr": {"from": 0.15, "to": 0.33}}, "net_spin_moment_without_4f_moments_μB_per_formula_unit": 0.94}, "without_it_on_the_same_k_points": {"sizes_of_spin_moments_without_4f_moments_μB": {"Pr": {"from": 0.15, "to": 0.33}}, "net_spin_moment_without_4f_moments_μB_per_formula_unit": 0.93}, "list_of_orders_from_another_structure_or_filling": [{"order": "parallel spins", "energy_meV_per_magnetic_atom": 0}, {"order": "spins opposed in none of the Pr–Pr pairs at 3.51 Å and 2/7 at 5.61 Å (0.3 μB on only 3/4 of the Pr)", "energy_meV_per_magnetic_atom": 19.6}, {"order": "spins opposed in none of the Pr–Pr pairs at 3.51 Å and 2/3 at 5.61 Å (0.4 μB on only half of the Pr)", "energy_meV_per_magnetic_atom": 30}, {"order": "spins opposed in all of the Pr–Pr pairs at 3.51 Å and none at 5.61 Å (0.2 μB on only half of the Pr)", "energy_meV_per_magnetic_atom": 54}]}, "structure": {"origin_choice": 2, "cell": {"a": 5.666, "b": 6.994, "c": 9.656}, "sites": [["Pr", "2a", 0.25, 0.25, 0.0733], ["Pr", "2b", 0.25, 0.75, 0.4009], ["Pr", "4e", 0.25, 0.5176, 0.736], ["Tl", "2a", 0.25, 0.25, 0.4157], ["Tl", "2b", 0.25, 0.75, 0.0739]], "relaxed_in": "r²SCAN", "starting_structure": "a calculated one from the Materials Project"}, "ground_state": {"method": "r²SCAN", "program": "our DFT code", "energy_above_hull_meV_per_atom": 0}, "notes_on_the_results": {"notes": ["By their coarse meshes of k-points, the list's energies can be several meV off.", "The runs in the list of orders had another structure, spin state or filling of the orbitals than the ground state, so their energies don't measure the coupling of its spins.", "Its only moments lie outside the 4f shells of Pr. The real crystal's order would be set by the 4f moments, which are left out.", "The crystal's relaxation began in space group P6_3/mmc with 6 atoms in the primitive cell, and didn't keep that symmetry.", "This is the lowest state found from 11 collinear starts. The list's distances and energies, per magnetic atom, are from rougher runs with fewer k-points, on the structure to which parallel spins first relaxed. With the two compared states relaxed and with the full k-points, the best other state lies 6.6 meV per magnetic atom higher. The list leaves out the state without moments, which lies at +58. The atoms that count as magnetic here are half of the Pr.", "Parallel spins gain 26 meV per magnetic atom by a distortion that changes the crystal's symmetry, to which an opposed order led, and the comparison allows for that."]}}